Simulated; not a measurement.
{"formula": "Y6C2Te3S", "space_group": "C2/m", "property": "Bader charges", "method": {"name": "r²SCAN, with Bader's analysis of the density", "program": "our DFT code", "known_error": "In our tests on over 100 crystals, our DFT code's and VASP's mean charges of an element differed by 0.01 e in the median, and by about 0.3 e at most, in perchlorates, where our DFT code's match a calculation with all the electrons."}, "notes": ["A Bader charge is not an oxidation state: in a salt it's usually smaller, and in an alloy it also counts how the atoms share the space.", "Our own script averages the atoms' charges, and gives any maximum of the density on a bond between two like atoms of a non-metal or metalloid to those atoms.", "Electrons between the atoms, as in an electride, count as an atom's unless the density has a maximum there.", "The values leave out spin–orbit coupling."], "structure": {"cell": {"a": 6.808, "b": 11.785, "c": 7.323, "beta": 108.07}, "sites": [["Y", "4i", 0.2063, 0, 0.1925], ["Y", "8j", 0.2446, 0.3208, 0.1962], ["C", "4g", 0, 0.1675, 0], ["Te", "2c", 0, 0, 0.5], ["Te", "4h", 0, 0.3399, 0.5], ["S", "2b", 0, 0.5, 0]], "relaxed_in": "r²SCAN", "starting_structure": "a calculated one from the Alexandria database"}, "values": {"mean_charges_e": {"Y": 1.76, "C": -2.39, "Te": -1.37, "S": -1.63}, "mean_basin_volumes_Å3": {"Y": 15.6, "C": 23.1, "Te": 37.3, "S": 27.5}}, "ground_state": {"method": "r²SCAN", "program": "our DFT code", "energy_above_hull_meV_per_atom": 2, "magnetic_order": "none"}, "run_times": {"this_property": ["Our DFT code, r²SCAN single point with Bader charges (12 atoms, 360 k-points): 17 s on 16 vCPUs (AMD EPYC)."]}}